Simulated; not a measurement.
{"formula": "SnSeS", "space_group": "P6_3mc", "property": "band gap", "method": {"name": "HSE06, without phonons or spin–orbit coupling, but for the values that name the coupling", "program": "dft", "known_error": "In our tests on 150 semiconductors to which it gave 1 to 4 eV, HSE06 missed the measured gap by 0.3 eV on average, and was up to about 1 eV too narrow in ionic ones."}, "notes": ["HSE06's band edges were sought on its k-mesh, at points where the ground state's bands lie at or near their edges, and where its own levels pointed to a narrower gap. So a place that symmetry doesn't fix is usually taken from those bands, and is only rough.", "The change that spin–orbit coupling makes to the gap is from HSE06 made self-consistent with it.", "In our tests on 16 gaps under 4 eV, HSE06 with the coupling was 0.2 eV narrower than measured on average, and it can be 1 eV narrower in an ionic crystal.", "Coordinates of k are in the reciprocal axes of the conventional cell."], "values": {"band_gap_eV": 1.45, "gap_type": "indirect", "valence_top_at": "near k = (0.1, 0, 0)", "conduction_bottom_at": "M", "least_direct_gap_eV": 1.8, "least_direct_gap_at": "M", "band_gap_with_spin_orbit_eV": 1.32, "least_direct_gap_with_spin_orbit_eV": 1.78}, "measured": ["Measured on SnSSe (alloy, P-3m1): band gap 1.59 eV (nanostructure, diffuse reflectance)."], "structure": {"cell": {"a": 3.745, "c": 12.157}, "sites": [["Sn", "2b", "1/3", "2/3", 0], ["Se", "2a", 0, 0, 0.131], ["S", "2b", "1/3", "2/3", 0.3809]], "relaxed_in": "r²SCAN+rVV10", "starting_structure": "a calculated one from the Open Quantum Materials Database"}, "ground_state": {"method": "r²SCAN+rVV10", "program": "dft", "energy_above_hull_meV_per_atom": 13, "band_gap_eV": 1.04, "band_gap_with_spin_orbit_eV": 0.92, "magnetic_order": "none"}, "notes_on_the_results": {"notes": ["The remaining notes are on the crystal's structure and ground state.", "Another structure of this formula, one from OQMD in space group Pmn2_1, lies 8 meV per atom below the crystal."]}, "run_times": {"this_property": ["HSE06 single point with band energies, 2 runs (6 atoms): 11 s (50 k-points, bands at 2 k-points) and 21 s (147 k-points, bands at 6 k-points) on 16 vCPUs (AMD EPYC).", "HSE06+SOC single point with band energies (6 atoms, 50 k-points, bands at 2 k-points): 80 s on 16 vCPUs (AMD EPYC).", "Together these used 30 vCPU-minutes."]}}